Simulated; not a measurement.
{"material": "amorphous In₄₉Sn₃₇Ga₁₄ oxide", "family": "amorphous oxide semiconductors", "design": {"base": "In", "second": "Ga", "second_percent": 14, "third": "Sn", "third_percent": 37, "fourth": null, "fourth_percent": 0}, "nominal_atomic_percent": {"Ga": 5.21, "In": 18.25, "O": 62.76, "Sn": 13.78}, "method": "One cell of this glass, which learned potentials quenched from the melt and DFT then relaxed. One cell's values scatter about the glass's. Springs kept the hot anions from pairing. So fast a quench leaves more disorder than a real glass has, and the composition may really crystallise or unmix. VASP then calculated the cells in r²SCAN+rVV10 at one k-point, without spin. A cell counts as relaxed if no force is over 0.15 eV/Å. A learned potential proposes how the ions follow a strain or a field, and directions in which it slides are pinned. That can leave one cell's modulus a fifth too high. The moduli are Voigt's averages, an upper bound. Neighbours are counted within 1.32 times the cation's usual distance to its three nearest anions, and their means are over the cations. The mean bond length averages each kind of bond's median. The formation energy is from the elements' crystals and molecules, whose runs had their own cutoff and k-meshes, with no correction. The electrons' responses are plain r²SCAN's. ε∞ is from our DFT code, by perturbation theory on a 3×3×3 mesh, with the cells as VASP had relaxed them. The ions' part of κ is VASP's, with Born charges from a finite field at one k-point. The spectrum is VASP's, of independent electrons on a 3×3×3 mesh, with the empty bands raised by HSE06's shift. Tauc's line is fitted where α is 30,000 to 200,000 per cm, and no gap is given where it ends well below the cells' lowest transitions. The index is at 633 nm, from our DFT code's ε∞, with that spectrum's dispersion.", "check_against_measurements": {"summary": "Against measurements on dense films and bulk glasses of oxides and oxynitrides, this method's mean error, and its root-mean-square error in a change, were: density 1% low and 5% (45 cases); Young's modulus 18% low and 21% (29 cases); index 1% high and 3% (34 cases); dielectric constant κ 3% low and 37% (76 cases); Tauc gap 13% low and 23% (31 cases, and 1 with no value). Over amorphous materials of all sorts, they were 1% high and 2% for 50 bond lengths, and 1% high and 13% for 53 coordination numbers. No formation energy or thermal conductivity was compared. Those cases had ε∞ from VASP's finite field at one k-point, so the index and κ with our DFT code's ε∞ haven't been compared with measurements.", "properties": {"density": {"bar": "met", "least_change_taken_as_resolved": "12%"}, "Young's modulus": {"bar": "missed, with an error in a change of 21% (23% among films), against a bar of 11% and 64% for predicting no change", "least_change_taken_as_resolved": "26%"}, "refractive index": {"bar": "missed, with an error in a change of 4.1% among films, against a bar of 3.5% and 19% for predicting no change", "least_change_taken_as_resolved": "7%"}, "dielectric constant κ": {"bar": "missed, with an error in a change of 37% (45% among films), against a bar of 15% and 90% for predicting no change", "least_change_taken_as_resolved": "57%"}, "mean bond length": {"bar": "missed, with an error in a change of 2.7% among films, against a bar of 2% and 22% for predicting no change", "least_change_taken_as_resolved": "4%"}, "mean coordination number": {"bar": "missed, with an error in a change of 13% (15% among films), against a bar of 10% and 69% for predicting no change", "least_change_taken_as_resolved": "17%"}}}, "atoms_in_the_cell": {"Ga": 5, "In": 19, "O": 64, "Sn": 14}, "density_g_per_cm3": 6.661, "youngs_modulus_gpa": 103.812, "mean_coordination": 5.553, "mean_bond_length_angstrom": 2.092, "formation_energy_ev_per_atom": -1.782, "static_dielectric_constant": 17.137, "refractive_index": 2.177, "bulk_modulus_gpa": 102.237, "shear_modulus_gpa": 39.005, "electronic_dielectric_constant": 4.443, "hse06_gap_between_levels_at_gamma_ev": 2.096, "failures": [], "structure_from_the_learned_potential": {"cubic_cell_side_angstrom": 10.93, "positions_angstrom": {"Ga": [[7.597, 3.446, 3.645], [1.727, 4.698, 3.957], [4.011, 7.24, 4.337], [5.84, 3.822, 1.275], [9.65, 1.179, 1.557]], "In": [[2.629, 2.237, 1.34], [10.282, 4.144, 2.146], [6.079, 0.796, 0.478], [3.799, 3.945, 9.265], [2.537, 10.112, 5.668], [9.179, 0.4, 9.199], [7.989, 9.46, 1.559], [9.881, 7.231, 0.581], [0.663, 2.939, 9.804], [9.754, 2.856, 6.829], [0.787, 8.403, 8.567], [6.999, 6.33, 2.938], [5.93, 9.68, 5.763], [0.886, 8.211, 3.336], [1.617, 0.492, 8.411], [8.368, 3.425, 9.933], [10.028, 9.78, 5.877], [9.603, 6.171, 4.83], [2.913, 2.921, 6.434]], "O": [[3.393, 10.769, 7.539], [8.679, 0.207, 0.334], [0.791, 10.218, 4.304], [4.738, 2.191, 1.682], [5.097, 2.393, 8.439], [10.007, 1.128, 5.372], [6.181, 0.599, 6.781], [10.217, 4.134, 8.811], [8.09, 2.31, 8.137], [2.754, 7.715, 7.456], [2.273, 2.584, 8.401], [7.669, 8.045, 10.498], [6.48, 4.525, 7.129], [4.993, 4.735, 10.786], [0.54, 0.912, 1.936], [10.205, 7.307, 9.504], [0.121, 10.201, 9.764], [0.183, 5.537, 0.79], [2.635, 4.414, 2.332], [10.681, 1.577, 8.321], [7.824, 2.642, 5.351], [2.279, 3.769, 10.835], [8.576, 7.594, 2.153], [9.323, 4.877, 6.436], [0.53, 3.209, 3.568], [5.195, 7.535, 2.943], [3.115, 5.74, 4.864], [9.102, 10.688, 2.822], [7.891, 9.995, 5.183], [7.994, 7.287, 7.533], [5.973, 9.96, 1.655], [0.318, 6.699, 7.217], [0.853, 9.852, 7.07], [3.568, 4.773, 7.392], [7.103, 5.441, 1.068], [2.753, 1.674, 3.332], [2.94, 10.156, 1.707], [5.161, 7.681, 5.765], [6.597, 1.402, 3.355], [8.95, 2.358, 2.87], [5.482, 6.624, 8.579], [2.738, 6.137, 9.833], [5.571, 9.162, 7.978], [2.396, 8.985, 9.892], [4.952, 7.777, 10.846], [0.429, 5.993, 3.559], [8.003, 5.388, 9.476], [6.054, 4.246, 3.102], [9.023, 9.776, 7.821], [1.786, 1.118, 10.612], [2.61, 8.364, 4.528], [4.437, 10.543, 4.589], [8.746, 4.918, 3.307], [7.455, 6.524, 4.939], [4.741, 2.625, 5.428], [10.238, 8.089, 4.77], [1.831, 1.276, 5.793], [9.985, 2.81, 0.384], [0.202, 8.76, 1.385], [4.446, 0.216, 10.33], [2.683, 7.36, 1.828], [1.322, 4.249, 5.844], [7.016, 10.818, 9.431], [7.011, 2.659, 0.362]], "Sn": [[2.258, 5.68, 0.806], [4.67, 1.46, 3.767], [7.456, 8.916, 8.702], [5.107, 0.29, 8.496], [1.355, 10.193, 0.471], [0.828, 1.258, 4.013], [6.399, 6.361, 6.65], [9.545, 5.936, 8.17], [6.356, 2.615, 6.84], [8.268, 0.812, 4.292], [2.133, 5.952, 6.683], [6.406, 6.294, 10.371], [4.282, 8.728, 1.557], [3.829, 7.74, 9.137]]}}, "structure_relaxed_by_dft": {"cubic_cell_side_angstrom": 10.915, "positions_angstrom": {"Ga": [[7.574, 3.437, 3.641], [1.723, 4.682, 3.941], [4.009, 7.223, 4.325], [5.823, 3.818, 1.275], [9.642, 1.175, 1.548]], "In": [[2.639, 2.224, 1.321], [10.263, 4.139, 2.139], [6.097, 0.794, 0.494], [3.807, 3.954, 9.237], [2.529, 10.076, 5.676], [9.171, 0.403, 9.179], [7.994, 9.439, 1.564], [9.876, 7.21, 0.585], [0.672, 2.954, 9.787], [9.768, 2.851, 6.808], [0.782, 8.392, 8.559], [6.994, 6.319, 2.936], [5.909, 9.664, 5.751], [0.878, 8.198, 3.328], [1.617, 0.501, 8.393], [8.364, 3.425, 9.919], [10.011, 9.769, 5.871], [9.59, 6.163, 4.831], [2.915, 2.921, 6.416]], "O": [[3.394, 10.754, 7.53], [8.639, 0.211, 0.335], [0.798, 10.196, 4.29], [4.734, 2.186, 1.675], [5.086, 2.386, 8.425], [10.001, 1.125, 5.362], [6.175, 0.571, 6.787], [10.214, 4.144, 8.801], [8.094, 2.301, 8.122], [2.742, 7.723, 7.428], [2.275, 2.591, 8.379], [7.657, 8.04, 10.494], [6.44, 4.499, 7.114], [4.966, 4.75, 10.786], [0.551, 0.899, 1.922], [10.192, 7.294, 9.496], [0.093, 10.178, 9.765], [0.197, 5.52, 0.779], [2.642, 4.405, 2.319], [10.672, 1.581, 8.306], [7.812, 2.627, 5.345], [2.297, 3.772, 10.808], [8.576, 7.575, 2.164], [9.3, 4.863, 6.43], [0.526, 3.194, 3.549], [5.197, 7.526, 2.932], [3.121, 5.709, 4.847], [9.104, 10.667, 2.826], [7.876, 9.983, 5.184], [7.97, 7.276, 7.526], [5.973, 9.941, 1.662], [0.311, 6.69, 7.201], [0.848, 9.844, 7.068], [3.558, 4.784, 7.37], [7.11, 5.426, 1.065], [2.748, 1.695, 3.332], [2.928, 10.152, 1.721], [5.144, 7.675, 5.772], [6.588, 1.39, 3.339], [8.934, 2.354, 2.857], [5.465, 6.584, 8.568], [2.724, 6.171, 9.804], [5.516, 9.127, 8.023], [2.399, 9.005, 9.873], [4.947, 7.779, 10.826], [0.425, 5.984, 3.545], [7.985, 5.384, 9.456], [6.023, 4.249, 3.109], [9.018, 9.749, 7.814], [1.777, 1.124, 10.583], [2.588, 8.323, 4.548], [4.419, 10.515, 4.566], [8.732, 4.909, 3.308], [7.433, 6.508, 4.942], [4.75, 2.602, 5.424], [10.225, 8.078, 4.773], [1.832, 1.27, 5.793], [9.981, 2.8, 0.374], [0.196, 8.751, 1.383], [4.438, 0.234, 10.345], [2.684, 7.359, 1.826], [1.302, 4.238, 5.835], [7.005, 10.805, 9.408], [7.0, 2.664, 0.353]], "Sn": [[2.272, 5.677, 0.794], [4.66, 1.451, 3.76], [7.44, 8.905, 8.696], [5.09, 0.289, 8.507], [1.346, 10.189, 0.473], [0.837, 1.249, 4.008], [6.381, 6.339, 6.647], [9.528, 5.932, 8.158], [6.362, 2.588, 6.838], [8.26, 0.81, 4.283], [2.123, 5.957, 6.653], [6.395, 6.293, 10.363], [4.277, 8.729, 1.551], [3.844, 7.77, 9.095]]}}, "run_times": ["r²SCAN response to a field in our DFT code, 4 runs (102 atoms): 28 to 36 s each on one H100."]}